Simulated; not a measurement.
{"formula": "Zr5Co4Pt", "space_group": "P4/mmm", "property": "magnetic ground state among collinear orders", "method": {"name": "r²SCAN", "program": "dft", "known_error": "On metals of V to Ni other than oxides and halides in our tests, it told rightly whether a magnet has a net moment or is an antiferromagnet in 82 of 96, made strong magnets' net moments 14% too large on average, and gave moments to 13 of 22 that have no magnetic order. Its competing phases and elements may have used any of our builds. Put on one zero, their energies agreed within 0.13 meV per atom in nine of ten, but about one magnetic run in fifty ended in another state."}, "notes": ["The moments are spins alone, and a site's is that within a sphere whose radius is about 0.4 of its atom's shortest bond.", "A label such as Zr1 counts that element's sites, in the structure's order.", "The values with spin–orbit coupling rest on a further run, with no atom moved and the spins started along c. All the others leave it out.", "r²SCAN puts the magnetic metals Cr, Fe and Co too low in energy beside many of their compounds, so one that has been made can seem unstable, most of all where that element is among its competing phases.", "Plain r²SCAN's moments in the antiferromagnetic metals that we tested were about right where the measured ones are large, but 1 to 2 μB too high where those are about 2 μB or less. Plain r²SCAN also gives moments, small or large, to many metals that have no magnetic order."], "caution": "Some of these results are doubtful; see the notes after them.", "values": {"magnetic_order": "antiferromagnetic", "kind_of_order_is_decided_in_this_method": false, "net_moment_μB_per_formula_unit": 0.0, "site_moments_μB": {"Zr1": [0.21, -0.21], "Zr2": [0.2, -0.2], "Zr3": [0.09, -0.09], "Co1": [1.5, -1.5], "Co2": [1.61, -1.61]}, "with_spin_orbit": {"sizes_of_spin_moments_μB": {"Zr": {"from": 0.1, "to": 0.22}, "Co": {"from": 1.51, "to": 1.61}}}, "without_it_on_the_same_k_points": {"sizes_of_spin_moments_μB": {"Zr": {"from": 0.11, "to": 0.22}, "Co": {"from": 1.51, "to": 1.61}}}, "list_of_orders": [{"order": "the ground state's order (spins opposed in none of the Co1–Co1 pairs at 3.18 Å, none of the Co1–Co2 pairs at 3.19 Å, none of the Co1–Co1 pairs at 3.25 Å, none of the Co2–Co2 pairs at 6.50 Å and all at 6.53 Å)", "energy_meV_per_magnetic_atom": -1.8}, {"order": "parallel spins", "energy_meV_per_magnetic_atom": 0}, {"order": "spins opposed in none of the Co1–Co1 pairs at 3.18 Å, half of the Co1–Co2 pairs at 3.19 Å, none of the Co1–Co1 pairs at 3.25 Å, none of the Co2–Co2 pairs at 6.50 Å and all at 6.53 Å", "energy_meV_per_magnetic_atom": 8.7}, {"order": "spins opposed in all of the Co1–Co1 pairs at 3.18 Å, none of the Co1–Co2 pairs at 3.19 Å, none of the Co1–Co1 pairs at 3.25 Å, none of the Co2–Co2 pairs at 6.50 Å and all at 6.53 Å", "energy_meV_per_magnetic_atom": 18.7}]}, "structure": {"cell": {"a": 3.239, "c": 16.203}, "sites": [["Zr", "1a", 0, 0, 0], ["Zr", "2g", 0, 0, 0.1963], ["Zr", "2g", 0, 0, 0.3931], ["Co", "2h", 0.5, 0.5, 0.0981], ["Co", "2h", 0.5, 0.5, 0.295], ["Pt", "1d", 0.5, 0.5, 0.5]], "relaxed_in": "r²SCAN", "starting_structure": "a guess, made by putting other elements into a known structure and scaling its cell"}, "ground_state": {"method": "r²SCAN", "program": "dft", "energy_above_hull_meV_per_atom": 45}, "notes_on_the_results": {"notes": ["By their coarse meshes of k-points, the list's energies can be several meV off.", "The magnetic order is undecided, since the lowest states are too close to rank with confidence. One of them has a net moment of 4.9 μB per formula unit, and the values are for another. Spins are parallel out to 6.48 Å, and opposed in all of the Co2–Co2 pairs at 6.64 Å and in none of the Co1–Co2 pairs at 7.15 Å.", "This is the lowest state found from 28 collinear starts. The list's distances and energies, per Co, are from rougher runs with fewer k-points, on the structure relaxed from parallel spins. With the two compared states relaxed and with the full k-points, this state lies 2.8 meV per Co below parallel spins. The list leaves out further states, from +15.3 up."]}}